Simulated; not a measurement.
{"formula": "K2GeAs2", "space_group": "Ibam", "property": "point defect", "of": {"defect": "Ge vacancy"}, "method": {"name": "r²SCAN+rVV10 supercell at one k-point, searched from several starting structures in PBEsol, corrected for its size, and set against HSE06's band edges", "program": "VASP 6.6.1, with our DFT code for the band edges and the permittivity, and pydefect 0.10.1 for the correction"}, "notes": ["Charges from +2 to −4 were calculated, in a supercell of 50 atoms whose images lie 12.3 Å apart. There, at one mean-value k-point, away from Γ, VASP relaxed 45 defect structures with PBEsol, and then, with r²SCAN+rVV10, the best at each charge that the defect held. A relaxation stops, often at its first step in the second functional, once it is predicted to gain under 4 meV more in the first or 8 meV in the second, and that gain is counted. One that runs out of steps may have up to 50 meV left. The size correction (after Kumagai and Oba) uses a static permittivity of 7.2 to 16.5 by axis."], "caution": "Some of these results are doubtful; see the notes after them.", "structure": {"cell": {"a": 6.957, "b": 13.291, "c": 6.528}, "sites": [["K", "8j", 0.1662, 0.3575, 0], ["Ge", "4a", 0, 0, 0.25], ["As", "8j", 0.1736, 0.1039, 0]], "relaxed_in": "r²SCAN+rVV10", "starting_structure": "a measured one from the Crystallography Open Database"}, "values": {"host_band_gap_eV": 1.57, "stable_charges": [2, 1, 0], "transition_levels": [{"charges": "+2/+1", "above_valence_band_eV": 0.03, "below_conduction_band_eV": 1.54}, {"charges": "+1/0", "above_valence_band_eV": 0.34, "below_conduction_band_eV": 1.23}], "formation_energy_with_fermi_level_at_valence_band_top_eV": {"+2": 0.86, "+1": 0.89, "0": 1.24, "-1": 2.88, "-2": 4.52, "-3": 6.03, "-4": 7.92}, "formation_energy_with_fermi_level_in_mid_gap_eV": 1.24, "growth_for_these_energies": {"favours_the_defect": "most", "chemical_potentials_from_elements_at_0_K_eV": {"Ge": -0.2}, "in_equilibrium_with": ["solid KAs from the Materials Project"]}, "opposite_growth": {"chemical_potentials_from_elements_at_0_K_eV": {"Ge": 0.0}, "in_equilibrium_with": ["elemental Ge"], "adds_to_formation_energy_eV": 0.2}, "unpaired_electrons": {"+2": 0, "+1": 1, "0": 0}, "capture_of_a_carrier": {"charge_before": 1, "captures": "electron", "zero_phonon_line_eV": 1.23, "relaxation_energy_eV": 0.43, "mean_phonon_energy_meV": 18, "huang_rhys_factor": 23.6, "classical_barrier_to_nonradiative_capture_eV": 0.37, "emission_peak_if_radiative_eV": 0.8, "emission_width_at_300_K_eV": 0.36}}, "ground_state": {"method": "r²SCAN+rVV10", "program": "our DFT code", "energy_above_hull_meV_per_atom": 0, "magnetic_order": "none"}, "notes_on_the_results": {"notes": ["Aligned by the mean electrostatic potential, HSE06's valence-band top lies 0.23 eV below r²SCAN+rVV10's, and its conduction-band bottom 0.26 eV above r²SCAN+rVV10's, whose gap is 1.09 eV with the supercell's settings. Unless it is said below, a deep level stays put while those edges move, so its depth changes by that edge's shift.", "No negative state was found to be stable in the gap (though the crossing (0/−1) lies only 0.07 eV inside the conduction band).", "At a charge of 0, one As atom nearby moves 2.3 Å, into the empty site, and then has 3 As at 2.44 to 2.51 Å. At a charge of +1, with one unpaired electron and 64% of the atoms' spin on one Ge and two As, one As atom nearby moves 2.2 Å, into the empty site, and then has 3 As at 2.48 Å. At a charge of +2, one As atom nearby moves 2.1 Å, into the empty site, and then has 3 As at 2.46 to 2.51 Å.", "At a charge of −4 it or the atoms near it can rearrange, but the best such structure that was found misses being stable by 0.38 eV where it comes nearest: its 4 nearest As (at first 2.46 Å away) move about 0.45 Å outwards.", "At a charge of +1 the defect can capture an electron from the conduction-band bottom, which frees 1.23 eV. The atoms then move, by 4.8 amu^½ Å in mass-weighted distance, and give 0.43 eV to phonons, so the emission peaks at 0.80 eV. Of that relaxation, 0.10 eV is the correction for the cell's size, mostly for the ions' polarisation beyond it. The motion and its forces are only those within the cell. By the forces that set off that motion, the phonons' mean energy is 18 meV, and so the Huang–Rhys factor is 24. That makes the band 0.21 eV wide at half its height in the cold, and 0.36 eV at 300 K. The two states' parabolas cross 0.37 eV up, which is the classical barrier to capture without light. Any error in HSE06's gap passes into these energies. Stiff modes rule the phonons' mean energy, so the Huang–Rhys factor is a lower bound. In our tests in GaN, this method's emission peaks were 0.15 to 0.9 eV too low.", "At a charge of −2 at least one starting structure didn't settle, or rearranged the whole cell, and is left out. At a charge of −2 or above, the vacancy's holes can bond the anions around it in many ways. So further starting structures brought those anions together, or moved one towards the empty site. The most promising new structures, if any, were also relaxed in r²SCAN+rVV10, and count where it finds them clearly lower. A still lower one isn't ruled out. That near the valence-band top, and at so high a charge, (+2/+1) may not lie in the gap at all, given the error of the correction for the cell's size.", "At a charge of −1, where it isn't stable, the last carriers may be the band's own, which only so small a cell holds near the defect. The size correction reaches 3.4 eV, so the energy at a charge of −3 and −4 is less sure. The level (+2/+1) lies inside r²SCAN's own valence band, and would leave the gap if it moved with that edge to HSE06's. At a charge of 0, +1 and +2 it has in effect become As on Ge's site beside a vacancy of As. No barrier to that change was calculated, so a plain vacancy may persist, with other levels. Only the nearest neighbours are listed, so longer bonds may be left out.", "The remaining notes are on the crystal's structure and ground state.", "At its size, the gap in r²SCAN+rVV10 is typically 20 to 40% too narrow, by our tests, and can be under half the real one."], "on_the_method": {"known_error": "This sort of defect wasn't checked systematically, but donors' levels deeper than 0.1 eV were 0.4 eV from measured ones on average, and anion vacancies' 0.6 eV; formation energies were 0.5 eV off for Schottky and Frenkel pairs, nearly all in halides, and a like calculation of neutral oxygen vacancies was 0.8 eV off."}}, "run_times": {"this_property": ["Our DFT code, r²SCAN single point, 2 runs (10 atoms): 6 s (32 k-points) and 16 s (128 k-points) on 4 vCPUs (AMD EPYC).", "Our DFT code, r²SCAN single point with band energies, 3 runs (10 atoms, 32 k-points): from 12 s (bands at 17 k-points) to 22 s (bands at 61 k-points) on 4 vCPUs (AMD EPYC), summing to 46 s.", "Our DFT code, HSE06 single point with band energies (10 atoms, 48 k-points, bands at 2 k-points): 22 min on 16 vCPUs (Intel Xeon).", "Our DFT code, r²SCAN single point with band energies (10 atoms, 75 k-points, bands at 4 k-points): 14 s on 4 vCPUs (Intel Xeon).", "Our DFT code, r²SCAN DFPT Γ-point phonons, permittivity and Born charges with their ground state (10 atoms, 75 k-points, further k-points of its own for the field's response): 53 s on 16 vCPUs (Intel Xeon).", "pydefect, finite-size charge corrections, 45 runs: 2 to 3 s each on 4 vCPUs, summing to 1.8 min.", "Its runs, timed or not, include those on the perfect crystal, and any on an element, but not those behind its hull of competing phases."]}}